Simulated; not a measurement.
{"formula": "Ta2Co2Au", "space_group": "P4/mbm", "property": "magnetocrystalline anisotropy and orbital moments", "method": {"name": "r²SCAN with spin–orbit coupling, in the projected form, by second variation, summed by tetrahedra, without the spins' canting", "program": "dft", "known_error": "On 20 ferromagnetic metals in our tests, given their measured structures and orders, it had the measured easy direction for 16 and the anisotropy constant within a factor of two for 10, but another order can reverse its sign. r²SCAN has no unique form for spins that can tilt. On 60 random magnets with small cells, in the DFT code but with smearing, older PAW data and coarser k-meshes, the spin–orbit part in its multicollinear form, which we trust less, differed from the projected form's by a median of 21%, and had the other sign for 6."}, "notes": ["With so heavy an element, second variation can be a third off a self-consistent result.", "The anisotropy is for 0 K, and includes the dipolar energy. We haven't tested the orbital moments against measurements.", "The remaining notes are on the crystal's structure and ground state.", "r²SCAN puts the magnetic metals Cr, Fe and Co too low in energy beside many of their compounds, so one that has been made can seem unstable, most of all where that element is among its competing phases.", "r²SCAN can give a metal moments that are too large, or that the real one lacks, and can choose the wrong order."], "values": {"anisotropy_constant_MJ_per_m3": -0.38, "anisotropy_energy_meV_per_magnetic_atom": -0.086, "easy_plane_at_right_angles_to": "c", "direction_is_clear_of_the_k_point_error": true, "orbital_moments_μB": {"spins along c": {"Ta": -0.007, "Co": 0.047}, "spins along a": {"Ta": -0.006, "Co": 0.055}}}, "structure": {"cell": {"a": 6.954, "c": 3.022}, "sites": [["Ta", "4g", 0.1667, 0.6667, 0], ["Co", "4h", 0.3697, 0.8697, 0.5], ["Au", "2b", 0, 0, 0.5]], "relaxed_in": "r²SCAN", "starting_structure": "a calculated one from the Open Quantum Materials Database"}, "ground_state": {"method": "r²SCAN", "program": "dft", "energy_above_hull_meV_per_atom": 31, "magnetic_order": "antiferromagnetic"}, "notes_on_the_results": {"notes": ["In the calculated order, spins are parallel out to 3.02 Å, and opposed in all of the Co–Co pairs at 3.86 Å and in none at 3.96 Å. The real crystal's pattern can be another.", "Spin–orbit coupling is added to the collinear state by second variation. In r²SCAN the spin moments within atomic spheres are Co ±0.96 μB.", "The spins lie in the plane at right angles to c. Along c they cost 0.086 meV per magnetic atom more, so K = −0.379 MJ/m³, to within about 0.052 from the k-points and how they are summed.", "In meV per magnetic atom, the energy along a less that along c is made of −0.092 from spin–orbit coupling in second variation with smearing, +0.001 from removing the smearing and +0.005 from the dipolar fields between the atoms (without a sample's shape). Half the change in each element's spin–orbit energy is Ta −0.004, Co +0.059, Au −0.140. That splits what two elements cause together equally between them, and would add up to the first part if second order were exact.", "Orbital moments are means over a site's atoms, projected on orthogonalised (Löwdin) atomic orbitals, in second variation, and positive where parallel to the atom's spin.", "The dipolar part is summed over the spin density of the run without spin–orbit coupling. It leaves out each atom's field on itself, taking an atom to be all the points that lie nearest to it.", "In its projected form, r²SCAN sees the spin density only along the direction that is being tested, so a tilt of the spins away from that direction has no exchange field. Symmetry lets the spins cant when they lie along some of these directions. The projected form leaves out the energy of that canting, which can exceed the whole anisotropy, and reverse its sign.", "The finest k-mesh has 6,912 points. The directions' energies are summed on it by tetrahedra, which have no smearing but converge more slowly with the k-mesh. The density, the spin and orbital moments and the elements' shares have a Gaussian smearing of 0.1 eV. The PAW data and the cutoff, of 561 eV, are the defaults of the DFT code."]}, "run_times": {"this_property": ["r²SCAN single point (10 atoms, 256 k-points, spin-polarised): 18 s on 8 vCPUs (Intel Xeon).", "NumPy and SciPy, dipolar sum over the spin density: 3 s on 8 vCPUs (Intel Xeon).", "r²SCAN single point with force-theorem magnetic anisotropy, continued from the converged state, 2 runs (10 atoms, 256 k-points, spin-polarised): 3.1 min (2,048-point k-mesh for the non-self-consistent bands) and 8.0 min (6,912-point k-mesh for the non-self-consistent bands) on 8 vCPUs (Intel Xeon).", "Together these used 91 vCPU-minutes."]}}